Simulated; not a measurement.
{"formula": "C14H26Cu2N4O10", "space_group": "P-1", "property": "electric field gradients and quadrupole couplings", "method": {"name": "r²SCAN+rVV10", "program": "dft", "known_error": "In our tests on 74 crystals, none a known magnet or with a U, 83 quadrupole couplings lay typically 10% from the measured ones, but small ones can be far off, and in four salts with nearly degenerate d orbitals Fe's Mössbauer splittings were mostly 1.6 to 3 times too large."}, "notes": ["The gradients are for atoms at rest. Vzz is the tensor's principal value of largest size. A coupling is the size of eQVzz/h, for the isotope's tabulated quadrupole moment Q (Stone, IAEA, INDC(NDS)-0833, 2021). A site's number counts its element's sites in the structure's order.", "The gradients are those of the magnetic state, whose order, uneven filling of the orbitals or slight distortion can give a site a gradient or an asymmetry that the structure's symmetry forbids. Where it makes a site's atoms differ, the largest is given. An NQR line leaves out the hyperfine field of that order, which would split it.", "Our tests had no ²H, and no ¹⁴N in a molecule. Where water or a CH₃, NH₃ or NH₄ group turns, a measured coupling is an average, and can be far smaller.", "The remaining notes are on the crystal's structure and ground state.", "r²SCAN binds monovalent Cu in oxides too weakly against divalent Cu and the metal, by about 0.1 eV for each Cu atom in our test against measurement. So it makes Cu₂O unstable against CuO and Cu, though the real one is stable.", "Without a U, the gap in r²SCAN+rVV10 of a compound with moments on an open d shell can be several times too narrow.", "r²SCAN+rVV10 can choose the wrong magnetic order, or give one to a crystal that really has none."], "caution": "Some of these results are doubtful; see the notes after them.", "values": {"sites": {"N1": {"Vzz_1e21_V_per_m2": -5.72, "asymmetry": 0.46, "isotope": "14N", "quadrupole_coupling_size_MHz": 2.82, "highest_NQR_line_MHz": 2.44}, "N2": {"Vzz_1e21_V_per_m2": -5.76, "asymmetry": 0.48, "isotope": "14N", "quadrupole_coupling_size_MHz": 2.85, "highest_NQR_line_MHz": 2.48}, "H1": {"Vzz_1e21_V_per_m2": 3.2, "asymmetry": 0.1, "isotope": "2H", "quadrupole_coupling_size_MHz": 0.221, "highest_NQR_line_MHz": 0.171}, "H2": {"Vzz_1e21_V_per_m2": 2.83, "asymmetry": 0.04, "isotope": "2H", "quadrupole_coupling_size_MHz": 0.195, "highest_NQR_line_MHz": 0.149}, "H3": {"Vzz_1e21_V_per_m2": 3.17, "asymmetry": 0.09, "isotope": "2H", "quadrupole_coupling_size_MHz": 0.219, "highest_NQR_line_MHz": 0.17}, "H4": {"Vzz_1e21_V_per_m2": 2.79, "asymmetry": 0.06, "isotope": "2H", "quadrupole_coupling_size_MHz": 0.193, "highest_NQR_line_MHz": 0.148}, "H5": {"Vzz_1e21_V_per_m2": 2.89, "asymmetry": 0.11, "isotope": "2H", "quadrupole_coupling_size_MHz": 0.2, "highest_NQR_line_MHz": 0.155}, "H6": {"Vzz_1e21_V_per_m2": 3.56, "asymmetry": 0.09, "isotope": "2H", "quadrupole_coupling_size_MHz": 0.246, "highest_NQR_line_MHz": 0.19}, "H7": {"Vzz_1e21_V_per_m2": 2.75, "asymmetry": 0.07, "isotope": "2H", "quadrupole_coupling_size_MHz": 0.19, "highest_NQR_line_MHz": 0.146}, "H8": {"Vzz_1e21_V_per_m2": 3.06, "asymmetry": 0.09, "isotope": "2H", "quadrupole_coupling_size_MHz": 0.211, "highest_NQR_line_MHz": 0.164}, "H9": {"Vzz_1e21_V_per_m2": 2.73, "asymmetry": 0.07, "isotope": "2H", "quadrupole_coupling_size_MHz": 0.188, "highest_NQR_line_MHz": 0.144}, "H10": {"Vzz_1e21_V_per_m2": 2.77, "asymmetry": 0.07, "isotope": "2H", "quadrupole_coupling_size_MHz": 0.191, "highest_NQR_line_MHz": 0.147}, "H11": {"Vzz_1e21_V_per_m2": 3.36, "asymmetry": 0.11, "isotope": "2H", "quadrupole_coupling_size_MHz": 0.232, "highest_NQR_line_MHz": 0.18}, "H12": {"Vzz_1e21_V_per_m2": 2.72, "asymmetry": 0.07, "isotope": "2H", "quadrupole_coupling_size_MHz": 0.188, "highest_NQR_line_MHz": 0.144}, "H13": {"Vzz_1e21_V_per_m2": 2.82, "asymmetry": 0.07, "isotope": "2H", "quadrupole_coupling_size_MHz": 0.195, "highest_NQR_line_MHz": 0.15}, "Cu1": {"Vzz_1e21_V_per_m2": -13.3, "asymmetry": 0.1, "Vzz_axis": "at 87° to its shortest bond (to O)", "isotope": "63Cu", "quadrupole_coupling_size_MHz": 70.9, "highest_NQR_line_MHz": 35.5}, "Cu2": {"Vzz_1e21_V_per_m2": -14.5, "asymmetry": 0.37, "Vzz_axis": "at 89° to its shortest bond (to N)", "isotope": "63Cu", "quadrupole_coupling_size_MHz": 76.9, "highest_NQR_line_MHz": 39.3}, "C1": {"Vzz_1e21_V_per_m2": 2.93, "asymmetry": 0.18}, "C2": {"Vzz_1e21_V_per_m2": 3.1, "asymmetry": 0.07}, "C3": {"Vzz_1e21_V_per_m2": 3.64, "asymmetry": 0.33}, "C4": {"Vzz_1e21_V_per_m2": 2.43, "asymmetry": 0.38}, "C5": {"Vzz_1e21_V_per_m2": 3.61, "asymmetry": 0.32}, "C6": {"Vzz_1e21_V_per_m2": 2.98, "asymmetry": 0.15}, "C7": {"Vzz_1e21_V_per_m2": 3.01, "asymmetry": 0.14}, "O1": {"Vzz_1e21_V_per_m2": 10.4, "asymmetry": 0.75, "isotope": "17O", "quadrupole_coupling_size_MHz": 6.43, "highest_NQR_line_MHz": 1.77}, "O2": {"Vzz_1e21_V_per_m2": -13.1, "asymmetry": 0.38, "isotope": "17O", "quadrupole_coupling_size_MHz": 8.11, "highest_NQR_line_MHz": 2.37}, "O3": {"Vzz_1e21_V_per_m2": -11.1, "asymmetry": 0.83, "isotope": "17O", "quadrupole_coupling_size_MHz": 6.89, "highest_NQR_line_MHz": 1.87}, "O4": {"Vzz_1e21_V_per_m2": -13.5, "asymmetry": 0.43, "isotope": "17O", "quadrupole_coupling_size_MHz": 8.37, "highest_NQR_line_MHz": 2.43}, "O5": {"Vzz_1e21_V_per_m2": -11.2, "asymmetry": 0.96, "isotope": "17O", "quadrupole_coupling_size_MHz": 6.96, "highest_NQR_line_MHz": 1.85}}}, "structure": {"cell": {"a": 7.357, "b": 8.605, "c": 8.788, "alpha": 100.45, "beta": 93.25, "gamma": 114.87}, "sites": [["N", "2i", 0.1063, 0.8751, 0.1259], ["N", "2i", 0.3428, 0.5329, 0.1707], ["H", "2i", 0.0169, 0.2286, 0.8539], ["H", "2i", 0.104, 0.2881, 0.5859], ["H", "2i", 0.1744, 0.8242, 0.0464], ["H", "2i", 0.1706, 0.0173, 0.3598], ["H", "2i", 0.2249, 0.4121, 0.166], ["H", "2i", 0.282, 0.6093, 0.1353], ["H", "2i", 0.3099, 0.8941, 0.32], ["H", "2i", 0.3004, 0.1202, 0.853], ["H", "2i", 0.3452, 0.6354, 0.4108], ["H", "2i", 0.3743, 0.0883, 0.25], ["H", "2i", 0.4581, 0.1877, 0.0091], ["H", "2i", 0.4216, 0.2652, 0.661], ["H", "2i", 0.4956, 0.5206, 0.373], ["Cu", "1a", 0, 0, 0], ["Cu", "1e", 0.5, 0.5, 0], ["C", "2i", 0.0464, 0.6614, 0.6021], ["C", "2i", 0.056, 0.3799, 0.5482], ["C", "2i", 0.0787, 0.8311, 0.7091], ["C", "2i", 0.1043, 0.5403, 0.6509], ["C", "2i", 0.2321, 0.586, 0.8064], ["C", "2i", 0.2484, 0.974, 0.2723], ["C", "2i", 0.4461, 0.6112, 0.3333], ["O", "2i", 0.0346, 0.1885, 0.1842], ["O", "2i", 0.1981, 0.9727, 0.6819], ["O", "2i", 0.26, 0.4617, 0.8461], ["O", "2i", 0.3072, 0.7419, 0.884], ["O", "2i", 0.3351, 0.1897, 0.9622]], "relaxed_in": "r²SCAN+rVV10", "starting_structure": "a measured one from the Crystallography Open Database"}, "ground_state": {"method": "r²SCAN+rVV10", "program": "dft", "energy_above_hull_meV_per_atom": 142, "magnetic_order": "ferromagnetic", "kind_of_order_is_decided_in_this_method": false}, "notes_on_the_results": {"notes": ["By Löwdin's projections, Cu1's d orbitals hold 9.33 electrons, and dxy + dx²−y² − (dxz + dyz)/2 − dz² is −0.60, with z along the axis of Vzz; Cu2's d orbitals hold 9.32 electrons, and dxy + dx²−y² − (dxz + dyz)/2 − dz² is −0.58, with z along the axis of Vzz. These counts move charge from anions to cations, so they compare only between sites with like neighbours, and to about 0.03 electron. A positive imbalance makes Vzz more positive, but uneven p orbitals, which aren't counted, often outweigh it.", "Where the asymmetry is near 1, Vzz's sign and axis say little.", "The remaining notes are on the crystal's structure and ground state.", "The magnetic order is undecided, since the lowest states are too close to rank with confidence."]}, "run_times": {"this_property": ["r²SCAN+rVV10 single point with electric field gradients (56 atoms, 96 k-points, spin-polarised): 1.7 min on 16 vCPUs (AMD EPYC).", "r²SCAN+rVV10 single point (56 atoms, 96 k-points, spin-polarised): 2.5 min on 16 vCPUs (AMD EPYC).", "Together these used 67 vCPU-minutes."]}}